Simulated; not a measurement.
{"material": "amorphous Co₅₇B₃₄P₉", "nominal_atomic_percent": {"B": 34.0, "Co": 57.0, "P": 9.0}, "how_its_cells_were_made": "The learned potential PET-OMat-S 1.0 cooled 4 melts of about 100 atoms (starting temperature 2300 to 2500 K) at 62 to 68 K/ps, with its pressure corrected to DFT's, to 45% of their starting temperature, and then to 300 K in a few ps. VASP, in r²SCAN at one k-point, with collinear spin from a ferromagnetic start, then relaxed each glass's atoms and volume at 0 K. So fast a quench leaves more disorder than a real glass has, and the composition may really crystallise or unmix.", "cell": "Number 4 of 4. One cell's values scatter about the glass's.", "atoms_in_the_cell": {"B": 34, "Co": 57, "P": 9}, "structure": {"method": "A learned potential's quench, relaxed in r²SCAN by VASP.", "cubic_cell_side_angstrom": 9.627, "positions_angstrom": {"B": [[6.09, 2.72, 0.96], [9.28, 8.85, 8.25], [3.46, 4.14, 3.08], [6.3, 3.02, 4.06], [6.34, 2.12, 8.82], [7.48, 0.7, 2.74], [5.28, 8.97, 5.88], [0.34, 6.86, 1.45], [2.73, 8.3, 8.83], [7.23, 1.83, 6.37], [4.41, 6.3, 0.39], [5.14, 3.62, 2.93], [1.97, 1.97, 0.49], [9.06, 8.11, 4.19], [6.56, 9.12, 9.48], [7.51, 7.95, 6.05], [7.79, 2.88, 7.64], [0.22, 1.21, 4.6], [3.86, 4.5, 9.25], [0.74, 5.87, 8.33], [7.43, 5.25, 1.53], [3.46, 0.12, 8.08], [0.16, 0.76, 7.61], [1.29, 0.72, 5.92], [8.43, 5.01, 3.44], [1.62, 0.67, 1.81], [8.41, 8.95, 2.69], [1.29, 5.79, 0.39], [0.47, 7.67, 5.61], [5.36, 3.64, 9.14], [1.95, 5.06, 3.06], [1.65, 2.28, 4.39], [6.94, 0.04, 6.28], [6.36, 5.15, 6.27]], "Co": [[4.68, 8.23, 9.38], [5.64, 1.27, 5.22], [4.83, 4.27, 5.07], [5.27, 0.87, 0.41], [7.32, 3.99, 9.34], [7.66, 1.36, 0.79], [7.82, 1.65, 4.41], [1.39, 5.95, 6.48], [1.77, 2.93, 2.4], [4.03, 7.96, 7.12], [0.88, 7.68, 9.29], [9.0, 9.37, 5.96], [9.4, 2.59, 8.76], [7.82, 0.68, 8.07], [0.44, 0.5, 0.1], [3.83, 6.17, 3.66], [2.2, 4.19, 4.76], [1.89, 1.6, 7.88], [3.33, 0.46, 6.04], [8.99, 7.2, 7.27], [7.53, 3.82, 5.41], [1.92, 3.77, 9.44], [2.76, 7.48, 1.12], [9.46, 1.16, 2.58], [2.79, 6.22, 8.67], [3.68, 2.28, 3.94], [6.42, 5.22, 3.48], [5.38, 0.61, 7.58], [1.51, 8.8, 7.23], [2.98, 5.17, 1.38], [3.93, 2.78, 1.36], [5.83, 3.25, 7.19], [5.44, 4.71, 1.2], [4.42, 8.83, 3.95], [2.48, 7.83, 5.3], [6.57, 8.06, 7.75], [2.96, 0.31, 0.41], [9.58, 3.24, 3.96], [9.41, 2.29, 6.33], [3.95, 2.29, 8.61], [6.46, 6.79, 0.43], [8.8, 5.96, 0.07], [7.08, 8.77, 4.34], [0.69, 6.53, 3.96], [5.83, 1.65, 2.69], [8.18, 6.89, 2.49], [0.65, 8.53, 2.31], [5.6, 6.88, 5.47], [7.98, 6.32, 5.04], [2.05, 0.41, 3.83], [3.27, 4.24, 7.19], [8.36, 8.43, 0.46], [5.22, 5.72, 7.99], [7.63, 3.39, 2.31], [0.25, 4.89, 2.01], [6.4, 8.86, 1.91], [8.91, 4.67, 7.36]], "P": [[3.93, 0.6, 2.34], [9.59, 4.86, 5.27], [1.23, 3.71, 7.38], [5.81, 7.25, 3.21], [7.32, 6.02, 8.1], [3.98, 2.5, 6.18], [3.58, 6.04, 6.03], [2.47, 7.83, 3.2], [9.49, 2.88, 1.22]]}}, "density": {"method": "The volume that VASP's r²SCAN gave after the learned potential's quench.", "known_error": "Against 31 measured amorphous metals it was 3% high on average, and its root-mean-square error in a change was 9%.", "g_per_cm3": 7.45}}